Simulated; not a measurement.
{"formula": "Re2SCl8", "space_group": "C2/m", "property": "spin–orbit splittings at the band edges", "method": {"name": "r²SCAN with spin–orbit coupling", "program": "dft", "known_error": "In our tests on 11 semiconductors with no atom heavier than tellurium, r²SCAN's split-off energies were typically 5% under the measured ones (in Carrier and Wei, arXiv:cond-mat/0403409), while its gaps are usually too narrow, and its spin splittings have had only one test against measurement (Sakano et al., arXiv:1205.3005)."}, "notes": ["The bands, and so the gap, were made self-consistent with spin–orbit coupling, with no atom moved.", "The crystal has an inversion, which with time reversal keeps every level twofold, so no band's spins are split.", "Coordinates of k are in the reciprocal axes of the conventional cell."], "caution": "The crystal's structure or ground state is in some doubt; see the notes after the results.", "values": {"r²SCAN_gap_without_the_coupling_eV": 0.08, "r²SCAN_gap_with_the_coupling_eV": 0.09, "valence_top_at": "zone-boundary point k = (0, 1, 0)", "conduction_bottom_at": "Γ", "valence_spin_splitting_meV": 0, "valence_spin_splitting_coefficient_α_eV_Å": 0, "conduction_spin_splitting_meV": 0, "conduction_spin_splitting_coefficient_α_eV_Å": 0}, "structure": {"cell": {"a": 7.592, "b": 10.521, "c": 7.393, "beta": 90.49}, "sites": [["Re", "4i", 0.1016, 0, 0.2641], ["S", "2a", 0, 0, 0], ["Cl", "4i", 0.1895, 0, 0.5958], ["Cl", "4i", 0.3916, 0, 0.2039], ["Cl", "8j", 0.0934, 0.2164, 0.2998]], "relaxed_in": "r²SCAN+rVV10", "starting_structure": "a calculated one from the Alexandria database"}, "ground_state": {"method": "r²SCAN+rVV10", "program": "dft", "energy_above_hull_meV_per_atom": 82, "magnetic_order": "none"}, "notes_on_the_results": {"notes": ["Without the coupling, neither edge is a threefold level that lies clear of the other bands, so no split-off energy is given.", "The remaining notes are on the crystal's structure and ground state.", "In r²SCAN+rVV10, a gap as narrow as this crystal's is often half the real one, or less."]}, "run_times": {"this_property": ["r²SCAN single point, 2 runs (11 atoms): 11 s (36 k-points) and 15 s (128 k-points) on 4 vCPUs (Intel Xeon).", "r²SCAN single point (11 atoms, 300 k-points): 16 s on 16 vCPUs (Intel Xeon).", "r²SCAN single point with band energies, 2 runs (11 atoms, 144 k-points): 16 s (bands at 244 k-points) and 16 s (bands at 20 k-points) on 16 vCPUs (Intel Xeon).", "r²SCAN+SOC single point with band energies (11 atoms, 5×5×5 k-mesh, with a search for the band edges over many further k-points): 41 s on 16 vCPUs (Intel Xeon).", "Together these used 25 vCPU-minutes."]}}